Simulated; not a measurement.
{"formula": "Sr2Ni4Ga3Sn", "space_group": "P-4m2", "property": "optical response and colour of a metal", "method": {"name": "r²SCAN", "program": "dft", "known_error": "In our tests on 21 metals, its reflectance near 633 nm missed the measured one by 4 percentage points in the median, but by 19 to 28 in copper, TiN and AuAl₂, and in an earlier test by 38 in VN."}, "notes": ["The spectrum is that of independent particles, without local fields or spin–orbit coupling. The free electrons' damping isn't calculated, but taken as 0.1 eV. The transitions between bands are smeared by 0.1 eV, and their lifetimes, which would smooth peaks and dips, are left out.", "A reflectance is a flat surface's at normal incidence, and the colour is that of its mirror reflection in daylight. They and ε are means over polarisations. The film is free-standing and has that mean ε, and the sunlight is AM1.5G. The sphere is far smaller than the wavelength, and a value for a range is a mean over photon energy.", "The lowest plasmon is taken as the first energy at which ε₁ rises through zero with an ε₂ under 2, or under 5 if that zero is sharp. The strongest peak of energy loss can lie far higher. Over 8 eV ε₁ often grazes zero, so the plasmon can be many eV wide, and another zero could have counted. Its energy hasn't been tested against measurement."], "structure": {"cell": {"a": 4.31, "c": 9.876}, "sites": [["Sr", "2g", 0, 0.5, 0.2367], ["Ni", "1a", 0, 0, 0], ["Ni", "1b", 0.5, 0.5, 0], ["Ni", "2g", 0, 0.5, 0.6373], ["Ga", "1c", 0.5, 0.5, 0.5], ["Ga", "2g", 0, 0.5, 0.8886], ["Sn", "1d", 0, 0, 0.5]], "relaxed_in": "r²SCAN", "starting_structure": "a guess, made by putting other elements into a known structure and scaling its cell"}, "values": {"unscreened_plasma_energy_of_free_electrons_eV": 4.21, "least_unscreened_plasma_energy_over_polarisations_eV": 2.91, "polarisation_of_plasmon_and_onset": "across c", "lowest_plasmon_eV": 12.36, "interband_onset_eV": null, "reflectance_percent": {"450 nm": 48, "550 nm": 60, "633 nm": 64, "650 nm": 65}, "permittivity_at_633_nm": {"ε1": -9.0, "ε2": 13}, "interband_ε2": {"0.5 eV": 80, "0.75 eV": 51, "1 eV": 35, "1.25 eV": 26, "1.5 eV": 20, "2 eV": 12, "3 eV": 7.6, "5 eV": 5.2}, "plasmonic_quality_−ε1/ε2_at_633_nm": 0.7, "colour_CIELAB": {"L*": 82, "a*": 0, "b*": 10, "C*": 10}, "sunlight_absorbed_by_an_opaque_piece_percent": 35, "daylight_through_a_10_nm_film_percent": 36, "width_of_hyperbolic_range_eV": 0.0, "absorption_of_a_small_sphere_in_water_um2_per_um3": {"400 to 700 nm": 27, "700 to 1350 nm": 5.0}, "mean_interband_ε2_from_800_to_2500_nm": 38}, "ground_state": {"method": "r²SCAN", "program": "dft", "energy_above_hull_meV_per_atom": 118, "magnetic_order": "none"}, "notes_on_the_results": {"notes": ["The free electrons' plasma energy is 4.21 eV (4.7 across c and 2.9 along c). The plasmon is given for light polarised across c, where the crystal conducts best. That polarisation's ε₁ first rises through zero at 6.27 eV, but with an ε₂ of 4.2 that is too damped to count as a plasmon. With such a loss a zero counts only if its width is under a fifth of its energy, and this one's width is 3.10 eV. The lowest zero that is sharp, or has little loss, is the plasmon at 12.36 eV.", "Up to 8 eV, the mean ε₂ of the transitions between bands has a local peak of 8.0 at 4.5 eV. For light polarised across c, the ε₂ of the transitions between bands is already over 1 at 0.3 eV, the lowest energy that is looked at, so no onset is given. A clear window, in which it stays under 1 just above the plasmon, is looked for only where the plasmon lies under 5 eV.", "At 633 nm, depending on the polarisation, it reflects 63% across c and 67% along c, a contrast of 4 points.", "The absorption of a small sphere of it in water has no strong, clear peak between 0.5 and 5 eV, but rises to 86 μm² per μm³ by 5 eV. The sphere's plasmon needs ε₁ near −3.5 and a small ε₂.", "From 3.92 eV to 4.52 eV, ε₁ is negative for one polarisation and positive for another, and that is the widest of several such stretches. But to count as hyperbolic it has to be larger in size than ε₂ in both, and no such range is 0.05 eV wide. Within that stretch it comes nearest at 4.45 eV, where ε is −1.1 + 7.1i across c and 1.5 + 9.8i along c."]}, "run_times": {"this_property": ["r²SCAN single point with independent-particle optics (10 atoms, 294 k-points, 147-point k-mesh for the optics, 160 bands, k·p interpolation between the k-points): 2.1 min on 4 vCPUs (AMD EPYC)."]}}